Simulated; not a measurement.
{"material": "amorphous Al₀.₅Zr₀.₅O₁.₂₇N₀.₃₂ on monolayer MoSe₂", "family": "amorphous insulators on monolayer channels", "design": {"channel": "MoSe2", "host": "Zr", "guest": "Al", "share": 0.5, "nitrogen": 0.2}, "what": "one periodic stack of amorphous Al₀.₅Zr₀.₅O₁.₂₇N₀.₃₂ and monolayer MoSe₂, with two interfaces", "formula": "Al26Mo12Zr26H8N18O68Se24", "method": "A stack is periodic, with one perfect trigonal prismatic sheet of 12 formula units between the two faces of a film of the insulator. The film was melted and quenched alone by the learned potential PET-MAD, with every mass set to 25 u, and four hydrogens on each face, which extra anions balance (two H₂O in an oxide). Restraints kept it within 21 Å, the anions apart, and each hydrogen on an anion near its face. That potential, with D3's dispersion, laid the sheet on the film and set the stack's height. Then r²SCAN+rVV10 relaxed its atoms for up to about eight steps at Γ, and r²SCAN at one other k-point lined up the sheet and the film's middle by the potentials at their atoms. The insulator's edges are medians over 6 cells of the glass alone, which PET-MAD quenched and r²SCAN relaxed. They are from PBE0 with 1/ε∞ of exact exchange, in one snapshot of PET-MAD's zero-point and 300 K vibrations. The sheet is cut from the 2H crystal, as r²SCAN+rVV10 relaxes that. Its edges are the free sheet's in HSE06, each moved as spin–orbit coupling moves r²SCAN's. The code is our DFT code, but for the crystal, the spin–orbit shifts and the glass's ε∞, which are VASP's.", "check_against_measurements": {"summary": "This method failed its check, against 20 barriers for holes by photoemission on MoS₂ and WS₂ of one or more layers. A change of insulator was 1.31 eV off (root mean square), where 0.5 was allowed and predicting no change gives 1.28. The values were 1.0 eV off, and the worst, one each of TiO₂ and ZnO, 2.5 eV. Three changes of channel on silica were 0.95 eV off, against 0.57. Six conduction edges by internal photoemission were from 0.4 eV too low to 1.4 eV too high. These figures are from before hydrogen was tethered to the anions in the melt. The channel's gap, which the barrier for electrons subtracts, is unchecked, as are the density, the permittivity and the bonds.", "properties": {}}, "caveats": ["The barriers rest on the dipoles of the film's faces, which the potential and the assumed amount of hydrogen set, and the standard errors leave that out. The potential feels no long-range field, and nothing keeps a film unpolarised. So a stack's barriers are for the film's middle, between faces whose own can differ by 2 eV. An insulator that is grown on a sheet may meet it quite differently, and its screening of the sheet's gap isn't included.", "A stack has a gap if r²SCAN gives it over 0.3 eV at its one k-point. The others are averaged in, and the mean is unsound if they are the majority.", "By our own rule, a cell is partly crystallised if its cations' strongest Bragg peak is over half a perfect crystal's. Glassy ones have 0.15 to 0.4 of it, and some lie between.", "The hybrid's gaps of these glasses can miss those of real films by about 2 eV either way. Silica's is 9.9 eV against a measured 8.9 (Afanas'ev and Stesmans, 2000).", "The quick quench leaves defects in some films, such as molecules of water, or silicon with under four anions."], "this_stack": {"electron_barrier_ev": 1.441, "hole_barrier_ev": 1.685, "r2scan_gap_at_one_k_point_ev": 1.991}, "mean_of_all_stacks": {"electron_barrier_ev": 1.454, "hole_barrier_ev": 1.669, "percent_with_a_gap": 100.0}, "partly_crystallised": false, "strongest_bragg_peak_of_the_cations": 0.194, "closest_pair_across_without_hydrogen": {"atoms": "Se–O", "angstrom": 2.89}, "hydrogens_on_no_anion": 0, "oxygens_with_two_or_more_hydrogens": 0, "quench_ps": 14.7, "structure_from_learned_potential": {"lattice_angstrom": [[11.46, 0.0, 0.0], [-5.73, 9.924, 0.0], [0.0, 0.0, 26.986]], "sites_fractional": [["Mo", 0.145, 0.6582, 0.0658], ["Se", 0.8112, 0.3234, 0.004], ["Se", 0.8103, 0.3224, 0.1261], ["Mo", 0.3123, 0.9911, 0.066], ["Se", 0.9785, 0.658, 0.0043], ["Se", 0.9777, 0.6594, 0.1261], ["Mo", 0.1453, 0.1571, 0.0661], ["Se", 0.8098, 0.8235, 0.0062], ["Se", 0.8124, 0.8243, 0.1275], ["Mo", 0.3128, 0.4903, 0.0661], ["Se", 0.9784, 0.156, 0.0044], ["Se", 0.9788, 0.158, 0.1275], ["Mo", 0.479, 0.8234, 0.0665], ["Se", 0.1457, 0.4907, 0.0047], ["Se", 0.1431, 0.4892, 0.126], ["Mo", 0.4789, 0.3237, 0.0661], ["Se", 0.1461, 0.9913, 0.0043], ["Se", 0.1456, 0.9909, 0.1271], ["Mo", 0.644, 0.6559, 0.0668], ["Se", 0.3123, 0.3239, 0.0048], ["Se", 0.3121, 0.3238, 0.1274], ["Mo", 0.8118, 0.9915, 0.0665], ["Se", 0.479, 0.657, 0.005], ["Se", 0.4777, 0.6563, 0.128], ["Mo", 0.6442, 0.1559, 0.0653], ["Se", 0.3129, 0.8241, 0.005], ["Se", 0.3113, 0.8237, 0.1273], ["Mo", 0.8112, 0.4904, 0.0657], ["Se", 0.4779, 0.1572, 0.0045], ["Se", 0.4792, 0.1573, 0.1271], ["Mo", 0.9793, 0.8257, 0.0656], ["Se", 0.6448, 0.4908, 0.0047], ["Se", 0.6459, 0.4899, 0.1276], ["Mo", 0.977, 0.322, 0.0654], ["Se", 0.6452, 0.9891, 0.0046], ["Se", 0.645, 0.9912, 0.1275], ["O", 0.2768, 0.5887, 0.5876], ["Zr", 0.2686, 0.4497, 0.6423], ["O", 0.5696, 0.225, 0.3435], ["O", 0.6857, 0.9945, 0.7245], ["N", 0.1931, 0.2507, 0.6092], ["O", 0.3609, 0.3026, 0.5172], ["N", 0.9639, 0.7003, 0.2897], ["O", 0.1198, 0.6721, 0.3755], ["O", 0.9769, 0.9395, 0.5922], ["Al", 0.4719, 0.4354, 0.7375], ["Zr", 0.8427, 0.9205, 0.5257], ["Al", 0.0298, 0.413, 0.709], ["N", 0.1006, 0.039, 0.2631], ["O", 0.1652, 0.3767, 0.5187], ["O", 0.2253, 0.1508, 0.4246], ["Al", 0.8423, 0.5878, 0.5195], ["N", 0.0591, 0.4015, 0.6393], ["Zr", 0.8445, 0.7825, 0.8222], ["O", 0.0005, 0.4685, 0.3038], ["O", 0.1358, 0.0186, 0.5118], ["O", 0.0576, 0.2431, 0.4334], ["Al", 0.3187, 0.9159, 0.5234], ["N", 0.8753, 0.5384, 0.5812], ["O", 0.2249, 0.8613, 0.4648], ["O", 0.377, 0.4636, 0.7884], ["O", 0.7084, 0.7517, 0.5824], ["O", 0.9393, 0.3507, 0.5529], ["O", 0.4641, 0.5297, 0.6047], ["Zr", 0.6597, 0.5503, 0.5972], ["Zr", 0.5237, 0.4206, 0.4636], ["Al", 0.7477, 0.6923, 0.7077], ["O", 0.6713, 0.2133, 0.544], ["N", 0.1948, 0.9448, 0.3717], ["Zr", 0.0789, 0.5645, 0.5989], ["Al", 0.868, 0.5594, 0.2469], ["O", 0.5233, 0.0436, 0.6348], ["O", 0.1374, 0.8914, 0.6767], ["O", 0.3541, 0.0782, 0.7795], ["O", 0.8473, 0.2157, 0.3526], ["O", 0.5698, 0.8418, 0.6238], ["Zr", 0.5209, 0.8581, 0.4468], ["O", 0.8796, 0.506, 0.4704], ["O", 0.1749, 0.8322, 0.5673], ["O", 0.0588, 0.8771, 0.8183], ["Zr", 0.4796, 0.7035, 0.569], ["N", 0.6633, 0.5649, 0.4168], ["Zr", 0.7226, 0.2708, 0.3901], ["O", 0.1648, 0.691, 0.6526], ["Al", 0.2787, 0.5124, 0.4817], ["Al", 0.0522, 0.8732, 0.5523], ["Al", 0.7942, 0.3514, 0.5786], ["O", 0.6477, 0.604, 0.8264], ["O", 0.5569, 0.3466, 0.6244], ["O", 0.4417, 0.9799, 0.4004], ["Zr", 0.3049, 0.9059, 0.6379], ["O", 0.9041, 0.4659, 0.7214], ["Zr", 0.9294, 0.0807, 0.736], ["O", 0.3251, 0.3685, 0.7016], ["Zr", 0.1658, 0.2043, 0.4919], ["Zr", 0.1027, 0.0456, 0.6557], ["Al", 0.0598, 0.4605, 0.2424], ["Zr", 0.7334, 0.754, 0.3811], ["O", 0.2771, 0.3353, 0.2928], ["O", 0.8012, 0.8482, 0.6821], ["O", 0.1661, 0.4408, 0.36], ["Zr", 0.9774, 0.3365, 0.4805], ["N", 0.9196, 0.7734, 0.5074], ["Zr", 0.2417, 0.3134, 0.3783], ["Al", 0.0077, 0.3244, 0.3255], ["O", 0.4214, 0.6675, 0.4945], ["O", 0.5798, 0.6172, 0.7325], ["N", 0.0375, 0.2847, 0.7501], ["Al", 0.1126, 0.1988, 0.2763], ["Zr", 0.0397, 0.891, 0.3177], ["N", 0.5831, 0.3743, 0.7545], ["O", 0.9241, 0.9722, 0.4514], ["Zr", 0.3792, 0.2447, 0.5873], ["Al", 0.5512, 0.0114, 0.6987], ["O", 0.6008, 0.1756, 0.722], ["Al", 0.9781, 0.5899, 0.3358], ["O", 0.4262, 0.3301, 0.3668], ["O", 0.505, 0.994, 0.4942], ["O", 0.4, 0.8527, 0.5673], ["O", 0.6433, 0.8794, 0.5165], ["O", 0.7729, 0.2877, 0.6386], ["Al", 0.2255, 0.4019, 0.7511], ["O", 0.9539, 0.5016, 0.2109], ["Al", 0.5219, 0.6285, 0.7949], ["O", 0.0546, 0.1869, 0.3404], ["Al", 0.2666, 0.839, 0.3992], ["Zr", 0.1834, 0.9367, 0.7516], ["O", 0.8074, 0.9324, 0.7961], ["Zr", 0.3992, 0.1321, 0.3871], ["O", 0.9549, 0.1098, 0.6611], ["Al", 0.7415, 0.8823, 0.6295], ["O", 0.8979, 0.9282, 0.3508], ["N", 0.3695, 0.8819, 0.7072], ["Zr", 0.6222, 0.4559, 0.3346], ["O", 0.8752, 0.7198, 0.75], ["N", 0.6803, 0.8973, 0.4051], ["Zr", 0.6994, 0.3632, 0.6869], ["Al", 0.646, 0.9325, 0.7859], ["O", 0.1392, 0.518, 0.4543], ["O", 0.3383, 0.4342, 0.4397], ["Al", 0.8306, 0.5753, 0.4214], ["O", 0.8705, 0.8153, 0.8919], ["Zr", 0.6008, 0.0128, 0.5732], ["N", 0.8124, 0.4674, 0.368], ["O", 0.9708, 0.1369, 0.5245], ["N", 0.648, 0.498, 0.5243], ["O", 0.5263, 0.7752, 0.806], ["N", 0.6919, 0.4548, 0.2631], ["Al", 0.6766, 0.4643, 0.8115], ["Al", 0.9445, 0.6097, 0.7616], ["Al", 0.5406, 0.164, 0.5003], ["O", 0.2946, 0.0852, 0.6307], ["O", 0.8066, 0.2014, 0.4458], ["O", 0.9249, 0.7473, 0.4001], ["Al", 0.1955, 0.5808, 0.3944], ["N", 0.0876, 0.0491, 0.7319], ["O", 0.3984, 0.0966, 0.5419], ["O", 0.3479, 0.7293, 0.4059], ["O", 0.1204, 0.7178, 0.7567], ["O", 0.2343, 0.5479, 0.2395], ["Zr", 0.9934, 0.2185, 0.598], ["Al", 0.5283, 0.1909, 0.7787], ["Zr", 0.8811, 0.0739, 0.395], ["O", 0.7899, 0.0283, 0.5895], ["O", 0.6416, 0.6392, 0.3245], ["O", 0.8516, 0.5568, 0.8172], ["Al", 0.2365, 0.7039, 0.7153], ["N", 0.2217, 0.5379, 0.716], ["N", 0.5483, 0.2517, 0.444], ["O", 0.606, 0.2935, 0.8378], ["O", 0.5869, 0.0464, 0.8092], ["O", 0.0323, 0.2939, 0.2601], ["Zr", 0.0701, 0.9091, 0.4423], ["O", 0.7341, 0.562, 0.6694], ["H", 0.1286, 0.0235, 0.2291], ["H", 0.2848, 0.6315, 0.2218], ["H", 0.648, 0.363, 0.2461], ["H", 0.293, 0.4204, 0.2788], ["H", 0.516, 0.9933, 0.8324], ["H", 0.1004, 0.9073, 0.8502], ["H", 0.6438, 0.266, 0.864], ["H", 0.8609, 0.8136, 0.9273]]}, "structure_after_r2scan": {"lattice_angstrom": [[11.46, 0.0, 0.0], [-5.73, 9.924, 0.0], [0.0, 0.0, 26.986]], "sites_fractional": [["Mo", 0.0773, 0.6325, 0.0626], ["Se", 0.7433, 0.2994, 0.0006], ["Se", 0.7445, 0.2996, 0.1241], ["Mo", 0.2443, 0.9657, 0.0627], ["Se", 0.9102, 0.6322, 0.0012], ["Se", 0.9098, 0.6342, 0.1236], ["Mo", 0.0774, 0.1333, 0.0623], ["Se", 0.7428, 0.7996, 0.0008], ["Se", 0.7436, 0.7994, 0.1241], ["Mo", 0.2449, 0.4658, 0.0616], ["Se", 0.9105, 0.1322, 0.0006], ["Se", 0.9105, 0.1329, 0.1239], ["Mo", 0.4104, 0.7992, 0.0623], ["Se", 0.0773, 0.4662, 0.0004], ["Se", 0.0785, 0.4644, 0.1225], ["Mo", 0.4105, 0.2992, 0.0624], ["Se", 0.0786, 0.9672, 0.001], ["Se", 0.077, 0.9663, 0.1239], ["Mo", 0.5775, 0.6328, 0.0622], ["Se", 0.2443, 0.2988, 0.0004], ["Se", 0.244, 0.2999, 0.124], ["Mo", 0.7439, 0.9661, 0.0624], ["Se", 0.4114, 0.6334, 0.0004], ["Se", 0.4106, 0.6322, 0.1236], ["Mo", 0.5774, 0.1331, 0.0624], ["Se", 0.2437, 0.7992, 0.001], ["Se", 0.2438, 0.7986, 0.1244], ["Mo", 0.7431, 0.4657, 0.0625], ["Se", 0.4105, 0.1323, 0.001], ["Se", 0.4109, 0.133, 0.1242], ["Mo", 0.91, 0.8003, 0.0621], ["Se", 0.577, 0.4658, 0.0007], ["Se", 0.5767, 0.466, 0.1241], ["Mo", 0.9102, 0.2989, 0.0619], ["Se", 0.5772, 0.9663, 0.0009], ["Se", 0.5772, 0.9661, 0.1239], ["O", 0.2908, 0.593, 0.5878], ["Zr", 0.2865, 0.457, 0.6441], ["O", 0.5855, 0.2281, 0.3452], ["O", 0.6996, 0.998, 0.7254], ["N", 0.2105, 0.2581, 0.6102], ["O", 0.3785, 0.3085, 0.5179], ["N", 0.9758, 0.7043, 0.2901], ["O", 0.1317, 0.6755, 0.3762], ["O", 0.9949, 0.9507, 0.5928], ["Al", 0.4934, 0.4449, 0.7386], ["Zr", 0.8575, 0.9283, 0.5259], ["Al", 0.0498, 0.4207, 0.7108], ["N", 0.1104, 0.0406, 0.2642], ["O", 0.1842, 0.3818, 0.5189], ["O", 0.2436, 0.1573, 0.4249], ["Al", 0.8602, 0.5959, 0.5205], ["N", 0.0763, 0.4073, 0.6412], ["Zr", 0.8673, 0.7929, 0.8232], ["O", 0.0169, 0.4744, 0.3032], ["O", 0.1529, 0.0254, 0.5127], ["O", 0.0751, 0.2477, 0.4337], ["Al", 0.3346, 0.9231, 0.5245], ["N", 0.8924, 0.5448, 0.5818], ["O", 0.2398, 0.8665, 0.4662], ["O", 0.399, 0.4728, 0.7901], ["O", 0.7278, 0.7598, 0.5832], ["O", 0.9575, 0.3576, 0.5544], ["O", 0.4819, 0.538, 0.6062], ["Zr", 0.6788, 0.5598, 0.5988], ["Zr", 0.5421, 0.4285, 0.4662], ["Al", 0.7676, 0.6998, 0.709], ["O", 0.6883, 0.2192, 0.5448], ["N", 0.2097, 0.9492, 0.3728], ["Zr", 0.0946, 0.5695, 0.6009], ["Al", 0.8772, 0.566, 0.2461], ["O", 0.5397, 0.0485, 0.6362], ["O", 0.1538, 0.8985, 0.6776], ["O", 0.3749, 0.088, 0.7813], ["O", 0.8649, 0.2233, 0.3537], ["O", 0.5871, 0.848, 0.6244], ["Zr", 0.5351, 0.8649, 0.4478], ["O", 0.8948, 0.5158, 0.4707], ["O", 0.1912, 0.8413, 0.5687], ["O", 0.0805, 0.8854, 0.8191], ["Zr", 0.4933, 0.7099, 0.5703], ["N", 0.6772, 0.5692, 0.417], ["Zr", 0.7385, 0.2765, 0.391], ["O", 0.1832, 0.6989, 0.6537], ["Al", 0.2953, 0.5182, 0.482], ["Al", 0.0683, 0.8817, 0.5535], ["Al", 0.8111, 0.3576, 0.5792], ["O", 0.6706, 0.614, 0.8275], ["O", 0.5755, 0.355, 0.6256], ["O", 0.4555, 0.9846, 0.4024], ["Zr", 0.3213, 0.9131, 0.6384], ["O", 0.9231, 0.473, 0.7223], ["Zr", 0.953, 0.092, 0.7384], ["O", 0.3462, 0.3785, 0.703], ["Zr", 0.1832, 0.2097, 0.4923], ["Zr", 0.1197, 0.0517, 0.6569], ["Al", 0.0637, 0.4579, 0.2407], ["Zr", 0.7466, 0.7586, 0.3816], ["O", 0.2878, 0.3396, 0.2923], ["O", 0.821, 0.8542, 0.6824], ["O", 0.1801, 0.4461, 0.3607], ["Zr", 0.9943, 0.3374, 0.4825], ["N", 0.9358, 0.7822, 0.5084], ["Zr", 0.2568, 0.319, 0.3785], ["Al", 0.0237, 0.3307, 0.3256], ["O", 0.4372, 0.6734, 0.4955], ["O", 0.6006, 0.6267, 0.734], ["N", 0.0612, 0.2947, 0.7517], ["Al", 0.1237, 0.2016, 0.2762], ["Zr", 0.0527, 0.8933, 0.3189], ["N", 0.6051, 0.384, 0.7556], ["O", 0.9433, 0.9812, 0.4522], ["Zr", 0.3965, 0.2528, 0.5888], ["Al", 0.5667, 0.0182, 0.7004], ["O", 0.6183, 0.1833, 0.723], ["Al", 0.9914, 0.593, 0.3356], ["O", 0.4389, 0.332, 0.3651], ["O", 0.5204, 0.0004, 0.4958], ["O", 0.4157, 0.8588, 0.5686], ["O", 0.6586, 0.8864, 0.518], ["O", 0.7892, 0.2921, 0.6391], ["Al", 0.2481, 0.4124, 0.7528], ["O", 0.9572, 0.5015, 0.2107], ["Al", 0.5434, 0.6374, 0.7966], ["O", 0.0699, 0.1919, 0.3409], ["Al", 0.2803, 0.8433, 0.4005], ["Zr", 0.207, 0.9445, 0.7524], ["O", 0.8274, 0.9409, 0.7978], ["Zr", 0.4134, 0.137, 0.3883], ["O", 0.9723, 0.1165, 0.6634], ["Al", 0.7588, 0.8887, 0.6306], ["O", 0.9115, 0.9333, 0.3518], ["N", 0.3836, 0.891, 0.709], ["Zr", 0.6346, 0.4599, 0.3349], ["O", 0.8927, 0.7253, 0.7521], ["N", 0.6957, 0.9039, 0.4067], ["Zr", 0.7181, 0.3698, 0.6874], ["Al", 0.6653, 0.9399, 0.7871], ["O", 0.1532, 0.5209, 0.4554], ["O", 0.3555, 0.441, 0.4396], ["Al", 0.845, 0.5809, 0.4213], ["O", 0.8899, 0.8132, 0.8943], ["Zr", 0.6177, 0.0195, 0.5746], ["N", 0.8269, 0.4728, 0.368], ["O", 0.9874, 0.1464, 0.5249], ["N", 0.6654, 0.5057, 0.526], ["O", 0.5468, 0.7835, 0.8082], ["N", 0.7021, 0.4605, 0.2634], ["Al", 0.6985, 0.4737, 0.813], ["Al", 0.9635, 0.6157, 0.763], ["Al", 0.557, 0.1706, 0.5015], ["O", 0.3138, 0.0938, 0.6324], ["O", 0.8238, 0.2072, 0.4468], ["O", 0.9379, 0.7531, 0.4006], ["Al", 0.2081, 0.5851, 0.3955], ["N", 0.1062, 0.0548, 0.7333], ["O", 0.4148, 0.1036, 0.5432], ["O", 0.3606, 0.7337, 0.4071], ["O", 0.1385, 0.7249, 0.7576], ["O", 0.237, 0.5392, 0.2321], ["Zr", 0.0099, 0.2246, 0.5999], ["Al", 0.5487, 0.2018, 0.7799], ["Zr", 0.8978, 0.0807, 0.3955], ["O", 0.8072, 0.0355, 0.591], ["O", 0.6576, 0.6448, 0.3249], ["O", 0.8733, 0.5639, 0.8189], ["Al", 0.2551, 0.7113, 0.7165], ["N", 0.2425, 0.5461, 0.7165], ["N", 0.5655, 0.2595, 0.445], ["O", 0.6268, 0.3029, 0.8392], ["O", 0.6118, 0.057, 0.8109], ["O", 0.0403, 0.2936, 0.2601], ["Zr", 0.0842, 0.9141, 0.4436], ["O", 0.7537, 0.5694, 0.6707], ["H", 0.1309, 0.019, 0.2299], ["H", 0.2899, 0.63, 0.2207], ["H", 0.6574, 0.3692, 0.246], ["H", 0.305, 0.4233, 0.2768], ["H", 0.5459, 0.0091, 0.8365], ["H", 0.1244, 0.9113, 0.8509], ["H", 0.6669, 0.2751, 0.8644], ["H", 0.8968, 0.7835, 0.9269]]}, "definitions": "The barrier for holes is the channel's valence edge less the insulator's, and that for electrons is the insulator's conduction edge less the channel's. By our own rule, the glass's valence edge passes over one filled level for every 20 anions, which in oxides usually puts it 0.2 to 0.7 eV under the highest, and with nitrogen can put it further. Its conduction edge passes over up to as many empty levels that are spread over fewer than ten atoms.", "run_times": ["r²SCAN and HSE06 on the channel in our DFT code, 2 runs (3 to 12 atoms): 10 to 58 s each on 16 vCPUs (AMD EPYC).", "melt, quench and vibrations of the glass with PET-MAD, 6 runs (114 atoms): 2,313 to 2,635 s each on 4 vCPUs (AMD EPYC).", "r²SCAN relaxation of the glass in our DFT code, 6 runs (114 atoms): 119 to 658 s each on 16 vCPUs (AMD EPYC).", "levels of the glass in our DFT code, once with HSE06 and twice with dielectric-dependent PBE0, 6 runs (114 atoms): 182 to 425 s each on 16 vCPUs (AMD EPYC, Intel Xeon).", "melt and quench of the film with PET-MAD, 16 runs (146 atoms): 2,467 to 2,744 s each on 4 vCPUs (AMD EPYC).", "relaxation of the sheet on the film with PET-MAD and D3, 16 runs (182 atoms): 464 to 958 s each on 4 vCPUs (AMD EPYC).", "r²SCAN+rVV10 relaxation of the stack in our DFT code, 16 runs (182 atoms): 94 to 191 s each on 16 vCPUs (AMD EPYC, Intel Xeon)."]}